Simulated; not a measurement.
{"formula": "LaZn11Ge", "space_group": "C2/m", "property": "plasma frequency and Fermi velocity", "method": {"name": "r²SCAN", "program": "The DFT code and BoltzTraP2 26.3.1", "known_error": "In our tests on 28 metals, its plasma frequencies missed the measured ones by 13% in the median and were mostly too high, most of all in the magnets Fe and FeSn, at 1.7 and 2.6 times the measured."}, "notes": ["BoltzTraP2 interpolated the bands from 6129 irreducible k-points. The sums over the Fermi surface are at 300 K, without spin–orbit coupling. The plasma frequency is Drude's, unscreened. All electrons are taken to have one mean free path λ, which isn't calculated. Correlations that make electrons heavier are left out."], "values": {"plasma_frequency_eV": 5.27, "rms_fermi_velocity_1e5_m_per_s": 7.86, "resistivity_times_mean_free_path_1e-16_ohm_m2": 15.3, "lowest_plasma_frequency_eV": 4.68, "highest_plasma_frequency_eV": 6.21, "resistivity_times_mean_free_path_along_best_axis_1e-16_ohm_m2": 11.6, "resistivity_times_mean_free_path_along_worst_axis_1e-16_ohm_m2": 18.6}, "structure": {"cell": {"a": 5.346, "b": 12.625, "c": 6.743, "beta": 112.61}, "sites": [["La", "2a", 0, 0, 0], ["Zn", "2d", 0, 0.5, 0.5], ["Zn", "4e", 0.25, 0.25, 0], ["Zn", "8j", 0.1031, 0.3872, 0.2196], ["Zn", "8j", 0.2085, 0.1819, 0.3565], ["Ge", "2c", 0, 0, 0.5]], "relaxed_in": "r²SCAN", "starting_structure": "a calculated one from the Alexandria database"}, "ground_state": {"method": "r²SCAN", "program": "dft", "energy_above_hull_meV_per_atom": 96, "magnetic_order": "none"}, "notes_on_the_results": {"notes": ["The plasma frequency is 6.21 eV at 6° from a, 4.77 at 6° from the normal to the ab plane and 4.68 along b, with a root mean square of 5.27. On their own k-mesh, these sums have 0.28 states per eV and atom at the Fermi level.", "The resistivity times λ is 11.6 × 10⁻¹⁶ Ω m² at 8° from a, 17.7 along b and 18.6 at 8° from the normal to the ab plane, with a harmonic mean of 15.3."]}, "run_times": {"this_property": ["r²SCAN single point with band energies, 11 runs (13 atoms, 240 k-points): from 12 s (bands at 125 k-points) to 81 s (bands at 2,043 k-points) on 16 vCPUs (AMD EPYC), summing to 6.8 min.", "BoltzTraP2, band interpolation and Boltzmann transport, 4 runs (13 atoms, 5 bands): from 7 s (125 irreducible k-points) to 26 s (2,050 irreducible k-points) on 4 vCPUs (Intel Xeon), summing to 51 s.", "BoltzTraP2, band interpolation and Boltzmann transport (13 atoms, 5 bands, 6,129 irreducible k-points): 97 s on 32 vCPUs (Intel Xeon).", "Together these used 2.7 vCPU-hours."]}}